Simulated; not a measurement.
{"formula": "Sb2TeS2", "space_group": "C2/m", "property": "orbital make-up of the electronic states", "method": {"name": "r²SCAN+rVV10, with Löwdin's projections of the states", "program": "our DFT code", "known_error": "In our tests on 61 crystals, our DFT code and VASP agreed within 0.05 eV on a centre and 1 point on a share nine times in ten, but another choice of orbitals often changes a share by 10 to 60% of itself, and typically moves a centre by 0.1 eV, or by 0.3 for an early metal's d and 0.7 for a metal's p."}, "notes": ["Our DFT code projects the states on free atoms' orbitals, made orthogonal by Löwdin's method, and our own script averages over energy, so counts and shares are approximate.", "A shell's centre is the mean energy of the middle 80% of its filled states, over all its element's atoms, and its marks are the means around their 10% and 90% points. Its count includes its share of the bonds, so a formally empty shell has one too.", "Energies are from the valence-band top, and states are counted down to −17 eV. A shell may have gaps between its marks, so its centre is a mean and needn't be a level. Weight in a distant band can pull a mark far out, and the centre too.", "The shares of the highest filled and the lowest empty state are means over any states that are degenerate with them. Those within 0.3 eV can differ, since a flatter band nearby can outweigh that state.", "The rest of the states lies in shells that aren't named, such as most elements' outer s, or in no orbital, as between the atoms.", "These states are calculated without spin–orbit coupling, which would split Sb 5p and Te 5p.", "The remaining notes are on the crystal's structure and ground state.", "Without spin–orbit coupling, a narrow gap in r²SCAN+rVV10 of a compound of Sb, Te, Hg or Tl can be too wide as well as too narrow.", "With spin–orbit coupling a gap in r²SCAN+rVV10 is usually too narrow, so it needn't be nearer the real one than the gap without."], "caution": "The crystal's structure or ground state is in some doubt; see the notes after the results.", "structure": {"cell": {"a": 20.383, "b": 3.92, "c": 8.833, "beta": 121.27}, "sites": [["Sb", "4i", 0.1386, 0, 0.3839], ["Sb", "4i", 0.3423, 0, 0.1831], ["Te", "4i", 0.2728, 0, 0.7183], ["S", "4i", 0.0875, 0, 0.8503], ["S", "4i", 0.4202, 0, 0.5122]], "relaxed_in": "r²SCAN+rVV10", "starting_structure": "a calculated one from the Alexandria database"}, "values": {"filled_shells": {"Sb 5s": {"electrons_per_atom": 1.9, "centre_eV": -8.68, "lower_mark_eV": -13.4, "upper_mark_eV": -1.8}, "Sb 5p": {"electrons_per_atom": 2.5, "centre_eV": null, "lower_mark_eV": null, "upper_mark_eV": -1.6}, "Te 5s": {"electrons_per_atom": 1.9, "centre_eV": -10.84, "lower_mark_eV": -12.3, "upper_mark_eV": -6.4}, "Te 5p": {"electrons_per_atom": 4.3, "centre_eV": -2.36, "lower_mark_eV": -6.1, "upper_mark_eV": -0.5}, "S 3p": {"electrons_per_atom": 4.5, "centre_eV": -2.82, "lower_mark_eV": -6.1, "upper_mark_eV": -0.8}}, "shares_within_0.3_eV_of_the_valence_band_top_percent": {"Te 5p": 55, "S 3p": 28, "Sb 5s": 8, "Sb 5p": 6, "the rest": 2}, "shares_within_0.3_eV_of_the_conduction_band_bottom_percent": {"Sb 5p": 63, "S 3p": 13, "Te 5p": 12, "Sb 5s": 2, "Te 5s": 1, "the rest": 10}, "shares_of_the_highest_filled_state_percent": {"Te 5p": 85, "Sb 5p": 7, "S 3p": 6, "the rest": 1}, "shares_of_the_lowest_empty_state_percent": {"Sb 5p": 69, "Te 5p": 10, "S 3p": 9, "Te 5s": 1, "the rest": 11}}, "ground_state": {"method": "r²SCAN+rVV10", "program": "our DFT code", "energy_above_hull_meV_per_atom": 115, "magnetic_order": "none"}, "notes_on_the_results": {"notes": ["Part of Sb 5p lies far down, among the s bands, which pull its lower mark down to −11.2 eV, and can pull its centre too, which comes out at −4.20 eV, so neither is given as a value.", "The remaining notes are on the crystal's structure and ground state.", "The crystal's relaxation moved far from the starting structure.", "Another structure of this formula, one built by analogy with a form of Sb₂TeSe₂, in space group R3m, whose strongest bonds, judged by their lengths, form layers, lies 72 meV per atom below the crystal."]}, "run_times": {"this_property": ["Our DFT code, r²SCAN+rVV10 single point with density of states (10 atoms, 256 k-points, 1,575-point k-mesh for the density of states): 67 s on 16 vCPUs (AMD EPYC)."]}}